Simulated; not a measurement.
{"formula": "C11H11N3O2", "space_group": "P-1", "property": "relaxed structure and formation energy", "method": {"name": "r²SCAN+rVV10", "program": "dft", "known_error": "On molecular and organic crystals with hydrogen in our tests, none with a Hubbard U, it put 14 formation energies 0.1 eV per atom below their measured enthalpies, and made volumes 5% too small, on average. Its competing phases and elements may have used any of our builds. Put on one zero, their energies agreed within 0.13 meV per atom in nine of ten, but about one magnetic run in fifty ended in another state."}, "notes": ["The hull is built from a list of measured and predicted phases of these elements, in the same method. Most of those were relaxed by a learned potential and then loosely by DFT, which in a few left the potential's cell as it was.", "The formation energy leaves out zero-point energy, which matters with so much hydrogen.", "The cohesive energy is relative to free atoms, and not to free molecules.", "An organic compound can lie far above the hull and still keep, since its bonds change only over high barriers.", "The groups are judged by their atoms' distances, and leave out bonds to metals.", "A label such as C1 counts that element's sites, in the structure's order.", "The formation energy is relative to graphite, H₂ molecules, O₂ molecules and N₂ molecules.", "Our list of phases has no other structure of this formula, so none was compared."], "caution": "Some of these results are doubtful; see the notes after them.", "values": {"formation_energy_eV_per_atom": -0.027, "energy_above_hull_meV_per_atom": 351, "cohesive_energy_eV_per_atom": 4.86, "band_gap_eV": 1.27, "gap_is_direct": false, "least_direct_gap_eV": 1.34, "density_g_per_cm3": 1.44, "volume_Å3_per_atom": 9.28, "magnetic_order": "none", "covalent_groups_of_non_metals_per_formula_unit": {"C11H11N3O2": 1}, "dimensions_of_bonding": 0, "is_polar": false, "nearest_neighbours_Å": {"C–H": 1.07, "C–N": 1.16, "O–N": 1.23, "C–C": 1.36}, "neighbours": {"C1": "1 N at 1.16 Å and 1 C at 1.41 Å (N–C–C 179°)", "C2 and C7": "3 C at 1.39 to 1.44 Å", "C3, C4, C5 and C8": "1 H at 1.07 to 1.08 Å and 2 C at 1.36 to 1.43 Å (C–C–C 120 to 124°)", "C6": "2 C at 1.40 and 1.44 Å and 1 N at 1.44 Å", "C9": "1 H at 1.09 Å, 1 N at 1.33 Å and 1 C at 1.38 Å (N–C–C 123°)", "C10 and C11": "3 H at 1.09 Å and 1 N at 1.45 Å", "H1, H2, H3, H4, H5, H6, H7, H8, H9, H10 and H11": "1 C at 1.07 to 1.09 Å", "O1 and O2": "1 N at 1.23 to 1.24 Å", "N1": "1 C at 1.16 Å", "N2": "2 O at 1.23 and 1.24 Å (121° apart) and 1 C at 1.44 Å", "N3": "3 C (1 at 1.33 and 2 at 1.45 Å)"}, "lowest_mixture_of_other_formulas": [{"formula": "C", "share_of_atoms": 0.389}, {"formula": "NH3·H2O", "space_group": "Pbca", "share_of_atoms": 0.259, "formation_energy_eV_per_atom": -0.675}, {"formula": "NH4CH2O2N", "space_group": "Ibam", "share_of_atoms": 0.204, "formation_energy_eV_per_atom": -0.731, "structure_is_from": "the Materials Project"}, {"formula": "NH3", "space_group": "P2_13", "share_of_atoms": 0.148, "formation_energy_eV_per_atom": -0.365, "structure_is_from": "the Materials Project"}], "energy_above_that_mixture_meV_per_atom": 351}, "structure": {"cell": {"a": 6.871, "b": 7.81, "c": 9.827, "alpha": 101.83, "beta": 94.1, "gamma": 102.09}, "sites": [["C", "2i", 0.0099, 0.2838, 0.0656], ["C", "2i", 0.0761, 0.7237, 0.8087], ["C", "2i", 0.0996, 0.8807, 0.7544], ["C", "2i", 0.1311, 0.5741, 0.7341], ["C", "2i", 0.1726, 0.8822, 0.6291], ["C", "2i", 0.2059, 0.5772, 0.6061], ["C", "2i", 0.2286, 0.7318, 0.5456], ["C", "2i", 0.2964, 0.7419, 0.4141], ["C", "2i", 0.3082, 0.89, 0.3557], ["C", "2i", 0.3737, 0.0523, 0.1724], ["C", "2i", 0.4328, 0.7455, 0.1473], ["H", "2i", 0.0614, 1.0005, 0.8125], ["H", "2i", 0.1145, 0.4529, 0.7733], ["H", "2i", 0.1887, 1.0046, 0.5919], ["H", "2i", 0.2673, 1.0118, 0.4076], ["H", "2i", 0.2685, 0.0163, 0.0765], ["H", "2i", 0.3066, 0.6284, 0.1159], ["H", "2i", 0.3332, 0.1578, 0.248], ["H", "2i", 0.3392, 0.6265, 0.3556], ["H", "2i", 0.4456, 0.2892, 0.7942], ["H", "2i", 0.4866, 0.7836, 0.0539], ["H", "2i", 0.4758, 0.8977, 0.8532], ["O", "2i", 0.2268, 0.2851, 0.5992], ["O", "2i", 0.3091, 0.3943, 0.4212], ["N", "2i", 0.0825, 0.2887, 0.963], ["N", "2i", 0.2505, 0.4105, 0.538], ["N", "2i", 0.3709, 0.8965, 0.2315]], "relaxed_in": "r²SCAN+rVV10", "before_relaxation": {"source": "a measured one from the Crystallography Open Database", "space_group": "P-1", "cell": {"a": 7.205, "b": 7.856, "c": 9.999, "alpha": 101.55, "beta": 92.51, "gamma": 103.23}, "sites": [["C", "2i", 0.0106, 0.2818, 0.0695], ["C", "2i", 0.0755, 0.7232, 0.804], ["C", "2i", 0.1017, 0.8778, 0.749], ["C", "2i", 0.1268, 0.5743, 0.7331], ["C", "2i", 0.1751, 0.8784, 0.6262], ["C", "2i", 0.203, 0.577, 0.6074], ["C", "2i", 0.2282, 0.7284, 0.5454], ["C", "2i", 0.298, 0.7387, 0.4146], ["C", "2i", 0.3121, 0.8841, 0.3562], ["C", "2i", 0.3792, 0.052, 0.1779], ["C", "2i", 0.4334, 0.746, 0.1484], ["H", "2i", 0.0681, 0.9816, 0.7977], ["H", "2i", 0.1103, 0.4698, 0.7697], ["H", "2i", 0.1921, 0.9849, 0.592], ["H", "2i", 0.2752, 0.985, 0.4068], ["H", "2i", 0.2942, 0.0189, 0.0927], ["H", "2i", 0.3241, 0.6416, 0.1238], ["H", "2i", 0.3366, 0.1416, 0.2444], ["H", "2i", 0.337, 0.6383, 0.3652], ["H", "2i", 0.4638, 0.2842, 0.8006], ["H", "2i", 0.4798, 0.781, 0.0648], ["H", "2i", 0.4896, 0.8979, 0.8412], ["O", "2i", 0.2246, 0.2885, 0.6049], ["O", "2i", 0.3038, 0.3917, 0.4275], ["N", "2i", 0.0797, 0.2837, 0.9672], ["N", "2i", 0.2465, 0.4103, 0.542], ["N", "2i", 0.3738, 0.8945, 0.2336]]}}, "measured": ["Measured at 180 K: a = 7.205 Å, b = 7.856 Å, c = 9.999 Å, α = 101.55°, β = 92.51° and γ = 103.23° (Siu et al., Organic & biomolecular chemistry, 2004; COD 7150326). The relaxed volume is 6.8% smaller. In the measured cell, the relaxed fractional coordinates put every atom but H within 0.08 Å of its measured place, and every H within 0.24 Å. A measured place of H is often rough, above all where it was found with X-rays, which hardly see H and put it too near the atom that it is bonded to."], "notes_on_the_results": {"notes": ["DFT reaches this structure both by itself and after a learned potential has taken the relaxation's first steps. No distortion of lower symmetry was looked for, except any that an order of spins or orbitals brings, so the crystal may be unstable against one.", "Its volume ends 7% smaller than in the measured structure from which it began. The calculation leaves out thermal and zero-point expansion.", "The strongest bonds, judged by their lengths, form separate C₁₁H₁₁O₂N₃ groups, and the shortest contact between those is H–O at 2.14 Å. Between atoms other than H it is O–O at 2.93 Å.", "No moments survive from a start with parallel spins.", "The band gap is indirect, from Γ to the zone-boundary point k = (0, 0.5, −0.5). The least direct gap lies at Γ. Here k is in the reciprocal axes of the conventional cell.", "In our tests on crystals of molecules, so narrow a gap in r²SCAN+rVV10 was typically 25 to 40% narrower than HSE06's, which may itself be too narrow."]}, "run_times": {"relaxation_and_ground_state": ["The learned potential PET-MAD, first guess at the structure, which DFT may not use (54 atoms): 22 s on 4 vCPUs (Intel Xeon).", "r²SCAN+rVV10 single point, 2 runs (54 atoms, 18 k-points, spin-polarised): 6 to 18 s each on 16 vCPUs.", "r²SCAN+rVV10 relaxation, 5 runs (54 atoms): from 9 s (18 k-points, 8 steps) to 41 s (18 k-points, 14 steps) on 16 vCPUs, summing to 2.4 min.", "r²SCAN+rVV10 single point with band energies, 3 runs (54 atoms, 24 k-points): from 5 s (bands at 15 k-points) to 16 s (bands at 29 k-points) on 16 vCPUs, summing to 32 s.", "Together these used 54 vCPU-minutes."]}}